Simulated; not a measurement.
{"formula": "Cs2PdBr2F4", "space_group": "I4/mmm", "property": "effective masses", "method": {"name": "r²SCAN+rVV10 without spin–orbit coupling or phonons, as the bare bands' conductivity masses, averaged over each edge's carriers at 300 K", "program": "The DFT code and BoltzTraP2 26.3.1", "known_error": "In our tests against HSE06 with spin–orbit coupling, r²SCAN's mean masses were 8% off for the electrons of 12 semiconductors and 13% off for the holes of nine, which were mostly too light."}, "notes": ["A carrier's mass is the harmonic mean over directions.", "The distance to the next band is the least at one k-point, among the states within 0.1 eV of the edge.", "Spin–orbit coupling splits a degenerate valence top, and can make the holes' density-of-states mass lighter.", "Coordinates of k are in the reciprocal axes of the conventional cell."], "caution": "Some of these results are doubtful; see the notes after them.", "values": {"electron_mass_mₑ": 0.26, "electron_masses_by_direction_mₑ": {"in the ab plane": 3.7, "along c": 0.091}, "electron_density_of_states_mass_mₑ": 0.99, "effective_density_of_conduction_states_at_300_K_per_cm3": 2.5e+19, "conduction_bottom_at": "zone-boundary point k = (0, 0, 1)", "distance_to_the_next_conduction_band_eV": 1.18, "hole_mass_mₑ": 1.9, "hole_masses_by_direction_mₑ": {"in the ab plane": 2.8, "along c": 1.2}, "hole_density_of_states_mass_mₑ": 6.8, "effective_density_of_valence_states_at_300_K_per_cm3": 4.5e+20, "valence_top_at": "zone-boundary point k = (0, 0, 1)", "distance_to_the_next_valence_band_eV": 0.0}, "structure": {"cell": {"a": 7.11, "c": 8.083}, "sites": [["Cs", "4d", 0, 0.5, 0.25], ["Pd", "2a", 0, 0, 0], ["Br", "4e", 0, 0, 0.3056], ["F", "8h", 0.1927, 0.1927, 0]], "relaxed_in": "r²SCAN+rVV10", "starting_structure": "a calculated one from the Alexandria database"}, "ground_state": {"method": "r²SCAN+rVV10", "program": "dft", "energy_above_hull_meV_per_atom": 33, "magnetic_order": "none"}, "notes_on_the_results": {"notes": ["Two bands meet at the valence top, to within 5 meV.", "HSE06 puts the valence top at Γ, so the holes' masses may differ from these.", "The remaining notes are on the crystal's structure and ground state.", "In our tests on compounds of Rh, Ir, Pd, Pt or Au with oxygen or a halogen, so narrow a gap in r²SCAN+rVV10 was typically 45 to 65% narrower than HSE06's, which may itself be too wide."]}, "run_times": {"this_property": ["r²SCAN+rVV10 single point with band energies (9 atoms, 75 k-points, bands at 36 k-points): 11 s on 4 vCPUs (Intel Xeon).", "r²SCAN+rVV10 single point with band energies, 5 runs (9 atoms, 75 k-points): from 5 s (bands at 187 k-points) to 12 s (bands at 320 k-points) on 16 vCPUs, summing to 37 s.", "BoltzTraP2, band interpolation and Boltzmann transport (9 atoms, 5 bands, 691 irreducible k-points): 21 s on 4 vCPUs (AMD EPYC).", "Together these used 12 vCPU-minutes."]}}